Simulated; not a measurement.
{"formula": "LaAu2(SO4)4", "space_group": "C2/m", "property": "lattice thermal conductivity", "of": {"temperature_K": 300}, "method": {"name": "the phonons' Boltzmann equation with three-phonon, four-phonon and isotope scattering but none by spins, and wave-like tunnelling between branches, on forces from r²SCAN", "program": "The DFT code, phono3py 4.13 and FourPhonon 1.3, with our own scripts for the force constants", "known_error": "In our test of r²SCAN near 300 K on 44 crystals that are bonded in three dimensions, it lay typically 13% above single crystals' measured values and 50% above polycrystals', and one in ten was off by a factor of 2. None of those was a metal or a magnet, or held hydrogen."}, "notes": ["The crystal is taken as perfectly ordered, and any mixing of its elements on one kind of site, as in a solid solution, would usually lower the conductivity, and greatly if their masses differ widely.", "The conductivity is a mean over directions, for the perfect lattice as it is at 0 K, whether or not that survives to this temperature.", "The force constants were fitted to the forces in 66 randomly displaced supercells, with Born charges found by perturbation theory with PBEsol+U, on the crystal as relaxed in that, with a U of 2.5 eV on Au.", "The forces are those of the ferromagnetic state that was calculated, at 0 K. Heat that the spins carry is left out, and so is their scattering of phonons. That scattering would lower the lattice's part, above all where the spins are disordered. In our test at 300 K, MnF₂, MnO and MnTe, and NiO and Fe₂O₃ with a U, came out at 0.7 to 1.4 times their measured conductivities, but Cr₂O₃ at 3.4 times.", "The strongest bonds set the cubic forces' share, which says little of a loosely held atom.", "The carriers' medians are weighted by the heat that each mode carries, and that of the free path needn't be the product of the other two. These medians follow whichever modes still carry the heat, so more scattering can raise them.", "The carriers' speed along a direction is only its part that way, and the figures that name no direction are of the mean.", "Branches are counted from the lowest at each wavevector.", "The phonons' mesh has 250 wavevectors, and a listed mode's share of the heat is that of all its equivalent wavevectors together. The modes nearest Γ also stand for the longer waves that the mesh misses, so their shares, and those of the lowest frequencies, depend on the mesh. The four-phonon rates are sampled at random, so the lifetime and share of a mode that is scattered mostly that way can be far off.", "Tunnelling between branches is in the conductivity, and is left out of the shares of the heat and of the medians.", "An element's sites are numbered in the order in which the structure lists them.", "The heat capacity and the diffusivity too are the vibrations' alone.", "Wavevectors q are in the reciprocal axes of the conventional cell.", "The values leave out spin–orbit coupling.", "The remaining notes are on the crystal's structure and ground state.", "r²SCAN can choose the wrong magnetic order, or give one to a crystal that really has none."], "caution": "Some of these results are doubtful; see the notes after them.", "structure": {"cell": {"a": 9.143, "b": 9.056, "c": 8.73, "beta": 108.98}, "sites": [["La", "2a", 0, 0, 0], ["Au", "2c", 0, 0, 0.5], ["Au", "2d", 0, 0.5, 0.5], ["S", "8j", 0.1683, 0.2519, 0.736], ["O", "8j", 0.0246, 0.3502, 0.675], ["O", "8j", 0.1397, 0.1632, 0.8626], ["O", "8j", 0.1795, 0.1589, 0.6001], ["O", "8j", 0.1934, 0.1572, 0.207]], "relaxed_in": "r²SCAN", "starting_structure": "a guess, made by putting other elements into another crystal's structure, and relaxing or resizing it with learned potentials"}, "values": {"conductivity_W_per_m_K": 2.0, "conductivity_by_axis_W_per_m_K": {"a": 1.5, "b": 2.9, "c": 1.3}, "principal_conductivities_W_per_m_K": [1.1, 2.1, 2.9], "isotopically_pure_conductivity_W_per_m_K": 2.0, "conductivity_in_100_nm_grains_W_per_m_K": 1.6, "conductivity_by_axis_within_one_100_nm_grain_W_per_m_K": {"a": 1.1, "b": 2.4, "c": 1.1}, "frequency_below_which_heat_is_carried_in_100_nm_grains_cm-1": {"50%": 47, "90%": 215}, "percent_of_heat_by_the_lowest_three_branches_in_100_nm_grains": 61, "lattice_thermal_diffusivity_mm2_per_s": 1.1, "isochoric_heat_capacity_MJ_per_m3_K": 1.82, "heat_carriers": {"median_free_path_nm": 18, "median_speed_km_per_s": 2.1, "median_lifetime_ps": 8.3, "percent_of_heat_capacity_that_carries_half_the_heat": 0.99}, "heat_carriers_along_the_best_direction": {"median_speed_km_per_s": 1.6, "median_lifetime_ps": 6.2, "percent_of_heat_capacity_that_carries_half_the_heat": 1.0}, "heat_carriers_along_the_worst_direction": {"median_speed_km_per_s": 1.3, "median_lifetime_ps": 9.3, "percent_of_heat_capacity_that_carries_half_the_heat": 0.42}, "frequency_below_which_heat_is_carried_cm-1": {"50%": 42, "90%": 173}, "percent_of_heat_by_frequency_cm-1": {"0 to 50": 63, "50 to 100": 20, "100 to 150": 5, "150 to 200": 4, "200 to 250": 1, "250 to 300": 1, "300 to 350": 1, "350 to 400": 0, "400 to 450": 1, "over 450": 4}, "percent_of_heat_by_branch": {"1": 19, "2": 24, "3": 26, "4": 5, "5": 2, "6": 3, "7 to 69": 21}, "modes_that_carry_the_most_heat": [{"branch": 3, "at": "q = (0, 1/5, 0)", "equivalent_wavevectors": 2, "frequency_cm-1": 37, "speed_km_per_s": 4.6, "lifetime_ps": 18, "percent_of_heat": 3.8}, {"branch": 3, "at": "q = (1/5, 0, 0)", "equivalent_wavevectors": 2, "frequency_cm-1": 33, "speed_km_per_s": 4.0, "lifetime_ps": 22, "percent_of_heat": 3.5}, {"branch": 3, "at": "q = (1/5, 1/5, −1/5)", "equivalent_wavevectors": 4, "frequency_cm-1": 42, "speed_km_per_s": 4.1, "lifetime_ps": 12, "percent_of_heat": 3.4}, {"branch": 3, "at": "q = (1/5, 0, −1/5)", "equivalent_wavevectors": 2, "frequency_cm-1": 24, "speed_km_per_s": 2.8, "lifetime_ps": 37, "percent_of_heat": 3.1}, {"branch": 2, "at": "q = (1/5, 1/5, 0)", "equivalent_wavevectors": 4, "frequency_cm-1": 27, "speed_km_per_s": 2.4, "lifetime_ps": 25, "percent_of_heat": 2.5}, {"branch": 2, "at": "q = (1/5, 0, 0)", "equivalent_wavevectors": 2, "frequency_cm-1": 19, "speed_km_per_s": 2.6, "lifetime_ps": 35, "percent_of_heat": 2.4}, {"branch": 2, "at": "q = (0, 1/5, 1/5)", "equivalent_wavevectors": 4, "frequency_cm-1": 26, "speed_km_per_s": 2.3, "lifetime_ps": 22, "percent_of_heat": 2.1}, {"branch": 1, "at": "q = (0, 1/5, 1/5)", "equivalent_wavevectors": 4, "frequency_cm-1": 21, "speed_km_per_s": 2.4, "lifetime_ps": 20, "percent_of_heat": 1.9}], "heat_capacity_weighted_anharmonic_linewidth_percent_of_frequency": 2.4, "cubic_forces_at_classical_thermal_displacements_percent_of_harmonic": 13, "four_phonon_percent_of_heat_carrying_phonons_scattering": 18, "tunnelling_percent_of_conductivity": 13}, "ground_state": {"method": "r²SCAN", "program": "dft", "energy_above_hull_meV_per_atom": 3, "magnetic_order": "ferromagnetic", "kind_of_order_is_decided_in_this_method": false}, "notes_on_the_results": {"notes": ["Those differ slightly, which adds to the error of any difference between the runs, and can by itself fail a check.", "The direction of the lowest principal value lies 30° from c.", "The conductivity would be 23% higher without four-phonon scattering, and unchanged in the relaxation-time approximation.", "Our own correction for the longest sound waves, which phono3py's mesh samples poorly, gives 14% of the conductivity.", "The grains' walls are taken to scatter every phonon. The conductivity in grains includes 0.26 W/(m K) of tunnelling, which was calculated again with the walls' scattering added to the modes' widths. The values by axis within one grain include tunnelling.", "Tunnelling isn't calculated again for the mean values without four-phonon scattering and with one isotope of each element, but is held at 0.26 W/(m K).", "By the fitted force constants, the lowest optical mode at Γ is 73 cm⁻¹, with 79% of its kinetic energy on Au (68% on Au1 and 11% on Au2) and 12% on O; and the lowest mode of the waves that double the cell, at q = (0, 0, 1/2), is 27 cm⁻¹, moving the atoms mostly along a, with 45% of its kinetic energy on O (17% on O4 and 16% on O2), 35% on La and 21% on S. Under 40 cm⁻¹ the fit can be off by tens of cm⁻¹, and can hide a weak instability. A mode can be low because its atoms are heavy, so these shares needn't show which atom is held most loosely.", "A separate calculation of its harmonic spectrum, by frozen waves, found no imaginary mode at its own wavevectors.", "The remaining notes are on the crystal's structure and ground state.", "The magnetic order is undecided, since the lowest states are too close to rank with confidence.", "The gap depends on the order: in r²SCAN and on the same k-points, another state, with opposed spins and no net moment, has a gap that is 0.05 eV wider.", "Without a U, the gap in r²SCAN of a compound with moments on an open d shell can be several times too narrow."]}, "run_times": {"this_property": ["Drawing of randomly displaced supercells: 2 s on 4 vCPUs (AMD EPYC).", "r²SCAN single point, 72 runs (spin-polarised): from 16 s (69 atoms, 6 k-points) to 1.9 min (115 atoms, 2×2×2 k-mesh) on 16 vCPUs (AMD EPYC), summing to 52 min.", "r²SCAN single point, 2 runs (spin-polarised): 2.5 min (92 atoms, 6 k-points) and 4.4 min (115 atoms, 3 k-points) on 16 vCPUs (AMD EPYC).", "PBEsol+U single point, 4 runs (23 atoms, spin-polarised): from 11 s (18 k-points, light settings) to 22 s (32 k-points) on 4 vCPUs (AMD EPYC), summing to 64 s.", "PBEsol+U single point, 2 runs (23 atoms, spin-polarised): 15 s (128 k-points) and 16 s (147 k-points) on 16 vCPUs (AMD EPYC).", "PBEsol+U search for the lowest filling of the orbitals, 2 runs (23 atoms, 9 k-points, spin-polarised, light settings): 9 to 10 s each on 4 vCPUs (AMD EPYC).", "PBEsol+U relaxation (23 atoms, 64 k-points, spin-polarised, 10 steps): 33 s on 16 vCPUs (AMD EPYC).", "PBEsol+U single point with band energies, 3 runs (23 atoms, 147 k-points, spin-polarised): from 14 s (bands at 15 k-points) to 33 s (bands at 120 k-points) on 16 vCPUs (AMD EPYC), summing to 73 s.", "PBEsol+U DFPT permittivity and Born charges with their ground state (23 atoms, 75 k-points, further k-points of its own for the field's response, spin-polarised): 82 s on 16 vCPUs (AMD EPYC).", "phono3py and FourPhonon, phonon Boltzmann transport with three-phonon scattering and randomly sampled four-phonon processes, after a fit of force constants to given forces (23 atoms, 250 three-phonon q-points): 4.2 min on 16 vCPUs (AMD EPYC).", "Together these used 18 vCPU-hours."]}}